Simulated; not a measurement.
{"formula": "CaZn2P2", "space_group": "P-3m1", "property": "relaxed structure and ground state", "method": {"name": "vdW-DF3-opt2", "program": "VASP 6.6.1", "in_general": "The crystal is relaxed with density functional theory in VASP, a plane-wave PAW code, using vdW-DF3-opt2, a nonlocal van der Waals functional, with spin. DFT starts from a learned potential's guess (PET-MAD or PET-OMat) where that lies near the starting structure, and from the starting structure too where the guess goes far. A few collinear magnetic orders are tried wherever a moment survives, and the relaxation keeps the starting symmetry unless such an order lowers it. All this is at 0 K, for perfectly ordered crystals, without zero-point energy, spin–orbit coupling or a Hubbard U. VASP gives the energies, forces and stresses, and our own optimiser moves the atoms and the cell, with the stress corrected for the finite cutoff."}, "values": {"volume_Å3_per_atom": 18.85, "density_g_per_cm3": 4.1, "formation_energy_eV_per_atom": -0.744, "band_gap_eV": 0.82, "least_direct_gap_eV": 0.97, "magnetic_order": "none"}, "structure": {"cell": {"a": 4.012, "c": 6.759}, "sites": [["Ca", "1a", 0, 0, 0], ["Zn", "2d", "1/3", "2/3", 0.3658], ["P", "2d", "1/3", "2/3", 0.7403]], "relaxed_in": "vdW-DF3-opt2", "starting_structure": "a measured one from the Crystallography Open Database", "before_relaxation": {"space_group": "P-3m1", "cell": {"a": 4.038, "c": 6.836}, "sites": [["Ca", "1a", 0, 0, 0], ["Zn", "2d", "1/3", "2/3", 0.3682], ["P", "2d", "1/3", "2/3", 0.7394]]}}, "measured": ["Measured at an unlisted temperature: a = 4.038 Å and c = 6.836 Å (Zeitschrift für Naturforschung B 32, 753, 1977; COD 7221217). The relaxed volume is 2.4% smaller. In the measured cell, the relaxed fractional coordinates put every atom within 0.02 Å of its measured place."], "notes_on_the_results": {"notes": ["Relaxed CaZn₂P₂: space group P-3m1, 5 atoms in the primitive cell, 18.85 Å³ per atom, 4.10 g/cm³", "Neighbours: Ca has 6 P at 2.91 Å [CaP₆ octahedron]. Zn has 4 P (3 at 2.43 and 1 at 2.53 Å) and 3 Zn at 2.94 Å [ZnP₄ tetrahedron]. P has 4 Zn (3 at 2.43 and 1 at 2.53 Å) and 3 Ca at 2.91 Å. The shortest Ca–Zn distance is 3.39 Å.", "Formation energy: −0.744 eV per atom, from fcc Ca (space group Fm-3m), hcp Zn (space group P6_3/mmc) and black P (space group Cmce; measured enthalpies usually start from red P or else from white P, which lies higher).", "Magnetism: no moments survive from a start with parallel spins.", "Band gap (vdW-DF3-opt2): 0.82 eV, indirect, from Γ to M. The least direct gap is 0.97 eV, at Γ."]}, "run_times": {"this_calculation": ["VASP, vdW-DF3-opt2 single point, 3 runs (5 atoms): from 17 s (75 k-points, spin-polarised, light settings) to 31 s (243 k-points) on 16 vCPUs, summing to 79 s.", "The learned potential PET-OMat, finite-difference Hessian to precondition DFT's relaxation (5 atoms): 8 s on 4 vCPUs (Intel Xeon).", "VASP, vdW-DF3-opt2 relaxation (5 atoms, 144 k-points, 4 steps): 91 s on 16 vCPUs (AMD EPYC).", "VASP, vdW-DF3-opt2 single point with band energies (5 atoms, 243 k-points, bands at 200 k-points): 55 s on 16 vCPUs (Intel Xeon).", "Together these used 61 vCPU-minutes."]}}